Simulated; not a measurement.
{"formula": "Ba9Mg4N", "space_group": "I4/m", "property": "relaxed structure and formation energy", "method": {"name": "r²SCAN", "program": "dft", "known_error": "On alloys and other crystals with few anions or none in our tests, it missed measured formation enthalpies by 0.05 eV per atom and volumes by 1.5% on average. Its competing phases and elements may have used any of our builds. Put on one zero, their energies agreed within 0.13 meV per atom in nine of ten, but about one magnetic run in fifty ended in another state."}, "notes": ["A learned potential took the relaxation's first steps, and DFT finished it. No distortion of lower symmetry was looked for, except any that an order of spins or orbitals brings, so the crystal may be unstable against one.", "The hull is built from a list of measured and predicted phases of these elements, in the same method. Most of those were relaxed by a learned potential and then loosely by DFT, which in a few left the potential's cell as it was.", "The states at the Fermi level are averaged over about 0.1 eV.", "A label such as Ba1 counts that element's sites, in the structure's order.", "The formation energy is relative to bcc Ba, hcp Mg and N₂ molecules.", "Our list of phases has no other structure of this formula, so none was compared."], "caution": "Some of these results are doubtful; see the notes after them.", "structure": {"cell": {"a": 14.414, "c": 6.143}, "sites": [["Ba", "2a", 0, 0, 0], ["Ba", "8h", 0.1036, 0.3678, 0], ["Ba", "8h", 0.3345, 0.5839, 0], ["Mg", "8h", 0.1255, 0.7609, 0], ["N", "2b", 0, 0, 0.5]], "relaxed_in": "r²SCAN", "before_relaxation": {"source": "a calculated one, made by putting other elements into a structure from the Materials Project or the Crystallography Open Database and relaxing it with the learned potential PET-OMat", "space_group": "I4/m", "cell": {"a": 14.32, "c": 6.1}, "sites": [["Ba", "2a", 0, 0, 0], ["Ba", "8h", 0.1048, 0.3729, 0], ["Ba", "8h", 0.3306, 0.5833, 0], ["Mg", "8h", 0.1228, 0.7626, 0], ["N", "2b", 0, 0, 0.5]]}}, "values": {"formation_energy_eV_per_atom": -0.141, "energy_above_hull_meV_per_atom": 50, "cohesive_energy_eV_per_atom": 2.28, "band_gap_eV": 0.0, "states_at_fermi_level_per_eV_per_atom": 0.76, "unenhanced_sommerfeld_coefficient_mJ_per_K2_per_mol_of_atoms": 1.8, "density_g_per_cm3": 3.51, "volume_Å3_per_atom": 45.58, "magnetic_order": "antiferromagnetic", "kind_of_order_is_decided_in_this_method": false, "net_moment_μB_per_formula_unit": 0.0, "dimensions_of_bonding": 3, "is_polar": false, "nearest_neighbours_Å": {"Ba–N": 2.68, "Ba–Mg": 3.79}, "neighbours": {"Ba1": "2 N at 3.07 Å (180° apart) and 4 Mg at 3.89 Å", "Ba2": "4 Mg (1 at 3.79, 2 at 3.82 and 1 at 4.00 Å) and 9 Ba at 4.24 to 4.84 Å", "Ba3": "1 N at 2.68 Å, 8 Ba at 3.78 to 4.56 Å and 5 Mg (2 at 3.84, 1 at 3.95 and 2 at 4.44 Å)", "Mg": "10 Ba at 3.79 to 4.44 Å", "N": "6 Ba (4 at 2.68 and 2 at 3.07 Å) [NBa₆ octahedron, uneven bonds]"}, "lowest_mixture_of_other_formulas": [{"formula": "Ba", "share_of_atoms": 0.554}, {"formula": "BaMg2", "space_group": "P6_3/mmc", "share_of_atoms": 0.268, "formation_energy_eV_per_atom": -0.097, "structure_is_from": "the Materials Project"}, {"formula": "Mg3N2", "space_group": "Ia-3", "share_of_atoms": 0.179, "formation_energy_eV_per_atom": -0.922, "structure_is_from": "the Materials Project"}], "energy_above_that_mixture_meV_per_atom": 50}, "notes_on_the_results": {"notes": ["The magnetic order is undecided, since the lowest states are too close to rank with confidence. Only some starts reach its moments, and DFT often gives such a metal moments that the real one lacks, so this one's may not be real.", "In its magnetic order, a distortion strains the crystal by up to 1.5% and shifts atoms by up to 0.09 Å, which is averaged out in the structure that is given."]}, "run_times": {"relaxation_and_ground_state": ["The learned potential PET-MAD, first guess at the structure, which DFT may not use (14 atoms): 24 s on 4 vCPUs (Intel Xeon).", "r²SCAN single point, 10 runs: from 9 s (14 atoms, 96 k-points, light settings) to 3.4 min (14 atoms, 48 k-points, spin-polarised, light settings) on 4 vCPUs, summing to 11 min.", "r²SCAN relaxation, 4 runs (14 atoms): from 10 s (81 k-points, 6 steps) to 4.5 min (81 k-points, spin-polarised, 7 steps) on 16 vCPUs (AMD EPYC), summing to 7.8 min.", "r²SCAN relaxation, 2 runs (14 atoms): 3 s (160 k-points, 4 steps) and 5 s (81 k-points, spin-polarised, 5 steps) on one H100 GPU.", "r²SCAN single point (28 atoms, 48 k-points, spin-polarised, light settings): 6.6 min on 16 vCPUs (AMD EPYC).", "r²SCAN single point with band energies (14 atoms, 160 k-points, bands at 138 k-points, spin-polarised): 2.1 min on 16 vCPUs (AMD EPYC).", "Together these used 5.2 vCPU-hours and 8 s of an H100."]}}